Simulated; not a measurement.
{"series": "The ions of YCl₃₋ₙ(NHMe)ₙ, in the gas", "what_changes": "the number of Cl ligands that NHMe replaces, n", "about": "These values are gathered from the members' own records, and the series may have further members that aren't given here. A pair of members is compared in the methods that have both. The methods disagree on it if two put it in opposite orders, each by more than any stated margin, and it's otherwise too close to tell if one is within that margin. Signs are counted likewise. A percentage is null where the mean size is within the margin. Agreement between methods doesn't show that they're right.", "quantities": [{"quantity": "the vertical ionisation energy, in eV", "methods_and_checks": ["Single points in PySCF, in a triple-zeta basis with diffuse functions (quadruple zeta for CCSD(T)), on ωB97X-D3(BJ) structures, with a shared spin–orbit shift and, unless the value is vertical, zero-point energy. A member may never have been made. The check that follows covers only the members that are marked as within it. On 24 measured vertical ionisation energies of transition metals' compounds (d⁰ and d¹⁰ halides and oxides, metallocenes and two carbonyls), ωB97M-V is off by a mean of 0.22 eV (2.3%), which passes the limit of 5% that was set beforehand, as do its trends."], "members": [{"member": "YCl3", "ωB97M-V": 11.57, "PBE0-D3(BJ)": 10.98, "r²SCAN-D4": 10.68, "B2GP-PLYP-D3(BJ)": 11.35, "CCSD(T)": 11.66}, {"member": "YCl2(NHMe)", "ωB97M-V": 9.07, "PBE0-D3(BJ)": 8.95, "r²SCAN-D4": 8.86, "B2GP-PLYP-D3(BJ)": 9.09, "CCSD(T)": 9.17}, {"member": "Y(NHMe)3", "ωB97M-V": 7.9, "PBE0-D3(BJ)": 7.27, "r²SCAN-D4": 6.91, "B2GP-PLYP-D3(BJ)": 7.89, "CCSD(T)": 7.92}], "agreement": {"margin": 0.05, "all methods": {"on_each_member's_sign": {"agree": 3, "disagree": 0}, "on_each_pair's_order": {"agree": 3, "disagree": 0}}, "PBE0-D3(BJ) against ωB97M-V": {"on_each_member's_sign": {"agree": 3, "disagree": 0}, "on_each_pair's_order": {"agree": 3, "disagree": 0}, "mean_difference": -0.447, "mean_absolute_difference_as_percent_of_the_mean_size": 4.7, "mean_absolute_difference_in_changes_between_members_as_percent_of_their_mean_size": 13.9}, "r²SCAN-D4 against ωB97M-V": {"on_each_member's_sign": {"agree": 3, "disagree": 0}, "on_each_pair's_order": {"agree": 3, "disagree": 0}, "mean_difference": -0.697, "mean_absolute_difference_as_percent_of_the_mean_size": 7.3, "mean_absolute_difference_in_changes_between_members_as_percent_of_their_mean_size": 21.3}, "B2GP-PLYP-D3(BJ) against ωB97M-V": {"on_each_member's_sign": {"agree": 3, "disagree": 0}, "on_each_pair's_order": {"agree": 3, "disagree": 0}, "mean_difference": -0.07, "mean_absolute_difference_as_percent_of_the_mean_size": 0.9, "mean_absolute_difference_in_changes_between_members_as_percent_of_their_mean_size": 6.5}, "CCSD(T) against ωB97M-V": {"on_each_member's_sign": {"agree": 3, "disagree": 0}, "on_each_pair's_order": {"agree": 3, "disagree": 0}, "mean_difference": 0.07, "mean_absolute_difference_as_percent_of_the_mean_size": 0.7, "mean_absolute_difference_in_changes_between_members_as_percent_of_their_mean_size": 2.2}}}, {"quantity": "the adiabatic ionisation energy, in eV", "methods_and_checks": ["Single points in PySCF, in a triple-zeta basis with diffuse functions (quadruple zeta for CCSD(T)), on ωB97X-D3(BJ) structures, with a shared spin–orbit shift and, unless the value is vertical, zero-point energy. A member may never have been made. Each ion has the lowest form that any start reached. Other isomers weren't searched for, and may lie lower. The check that follows covers only the members that are marked as within it. On 23 measured adiabatic ionisation energies of transition metals' compounds (small oxides, carbonyls, Cp compounds and three monofluorides), ωB97M-V is off by a mean of 0.22 eV (2.9%), which passes the limit of 5% that was set beforehand, as do its trends."], "members": [{"member": "YCl3", "ωB97M-V": 10.6, "PBE0-D3(BJ)": 10.4, "r²SCAN-D4": 10.32, "B2GP-PLYP-D3(BJ)": 10.6, "CCSD(T)": 10.72}, {"member": "YCl2(NHMe)", "ωB97M-V": 8.33, "PBE0-D3(BJ)": 8.21, "r²SCAN-D4": 8.12, "B2GP-PLYP-D3(BJ)": 8.35, "CCSD(T)": 8.43}, {"member": "Y(NHMe)3", "ωB97M-V": 7.31, "PBE0-D3(BJ)": 7.15, "r²SCAN-D4": 6.98, "B2GP-PLYP-D3(BJ)": 7.3, "CCSD(T)": 7.4}], "agreement": {"margin": 0.05, "all methods": {"on_each_member's_sign": {"agree": 3, "disagree": 0}, "on_each_pair's_order": {"agree": 3, "disagree": 0}}, "PBE0-D3(BJ) against ωB97M-V": {"on_each_member's_sign": {"agree": 3, "disagree": 0}, "on_each_pair's_order": {"agree": 3, "disagree": 0}, "mean_difference": -0.16, "mean_absolute_difference_as_percent_of_the_mean_size": 1.8, "mean_absolute_difference_in_changes_between_members_as_percent_of_their_mean_size": 2.4}, "r²SCAN-D4 against ωB97M-V": {"on_each_member's_sign": {"agree": 3, "disagree": 0}, "on_each_pair's_order": {"agree": 3, "disagree": 0}, "mean_difference": -0.273, "mean_absolute_difference_as_percent_of_the_mean_size": 3.1, "mean_absolute_difference_in_changes_between_members_as_percent_of_their_mean_size": 3.6}, "B2GP-PLYP-D3(BJ) against ωB97M-V": {"on_each_member's_sign": {"agree": 3, "disagree": 0}, "on_each_pair's_order": {"agree": 3, "disagree": 0}, "mean_difference": 0.00333, "mean_absolute_difference_as_percent_of_the_mean_size": 0.1, "mean_absolute_difference_in_changes_between_members_as_percent_of_their_mean_size": 0.9}, "CCSD(T) against ωB97M-V": {"on_each_member's_sign": {"agree": 3, "disagree": 0}, "on_each_pair's_order": {"agree": 3, "disagree": 0}, "mean_difference": 0.103, "mean_absolute_difference_as_percent_of_the_mean_size": 1.2, "mean_absolute_difference_in_changes_between_members_as_percent_of_their_mean_size": 0.9}}}, {"quantity": "the adiabatic electron affinity, in eV", "methods_and_checks": ["Single points in PySCF, in a triple-zeta basis with diffuse functions (quadruple zeta for CCSD(T)), on ωB97X-D3(BJ) structures, with a shared spin–orbit shift and, unless the value is vertical, zero-point energy. A member may never have been made. Each ion has the lowest form that any start reached. Other isomers weren't searched for, and may lie lower. The check that follows covers only the members that are marked as within it. On 36 measured adiabatic electron affinities of transition metals' compounds (mostly oxides and carbonyls, with only two halides), ωB97M-V is off by a mean of 0.20 eV (9.8%), which passes the limit of 12% that was set beforehand, as do its trends."], "members": [{"member": "YCl3", "ωB97M-V": 1.45, "PBE0-D3(BJ)": 1.54, "r²SCAN-D4": 1.59, "B2GP-PLYP-D3(BJ)": 1.52, "CCSD(T)": 1.55}, {"member": "YCl2(NHMe)", "ωB97M-V": 0.91, "PBE0-D3(BJ)": 1.02, "r²SCAN-D4": 1.05, "B2GP-PLYP-D3(BJ)": 0.99, "CCSD(T)": 1.06}, {"member": "Y(NHMe)3", "ωB97M-V": 0.16, "PBE0-D3(BJ)": 0.32, "r²SCAN-D4": 0.36, "B2GP-PLYP-D3(BJ)": 0.26, "CCSD(T)": 0.35}], "agreement": {"margin": 0.05, "all methods": {"on_each_member's_sign": {"agree": 3, "disagree": 0}, "on_each_pair's_order": {"agree": 3, "disagree": 0}}, "PBE0-D3(BJ) against ωB97M-V": {"on_each_member's_sign": {"agree": 3, "disagree": 0}, "on_each_pair's_order": {"agree": 3, "disagree": 0}, "mean_difference": 0.12, "mean_absolute_difference_as_percent_of_the_mean_size": 14.3, "mean_absolute_difference_in_changes_between_members_as_percent_of_their_mean_size": 5.4}, "r²SCAN-D4 against ωB97M-V": {"on_each_member's_sign": {"agree": 3, "disagree": 0}, "on_each_pair's_order": {"agree": 3, "disagree": 0}, "mean_difference": 0.16, "mean_absolute_difference_as_percent_of_the_mean_size": 19.0, "mean_absolute_difference_in_changes_between_members_as_percent_of_their_mean_size": 4.7}, "B2GP-PLYP-D3(BJ) against ωB97M-V": {"on_each_member's_sign": {"agree": 3, "disagree": 0}, "on_each_pair's_order": {"agree": 3, "disagree": 0}, "mean_difference": 0.0833, "mean_absolute_difference_as_percent_of_the_mean_size": 9.9, "mean_absolute_difference_in_changes_between_members_as_percent_of_their_mean_size": 2.3}, "CCSD(T) against ωB97M-V": {"on_each_member's_sign": {"agree": 3, "disagree": 0}, "on_each_pair's_order": {"agree": 3, "disagree": 0}, "mean_difference": 0.147, "mean_absolute_difference_as_percent_of_the_mean_size": 17.5, "mean_absolute_difference_in_changes_between_members_as_percent_of_their_mean_size": 7.0}}}, {"quantity": "the peak of the total cross section for ionisation by electrons, in Å²", "methods_and_checks": ["The binary-encounter-Bethe (BEB) model, on PySCF's Hartree–Fock orbitals with its threshold moved to DFT's ionisation energy, or on G₀W₀'s levels from ωB97X-D3(BJ). Both have core potentials beyond Ne. On 1 measured peak cross section of a transition metal's compound, BEB on Hartree–Fock's levels is off by 0.30 Å² (2.0%), but that is too few to judge."], "members": [{"member": "YCl3", "BEB on Hartree–Fock's levels": 13.1, "BEB on G₀W₀'s levels": 14.6}, {"member": "YCl2(NHMe)", "BEB on Hartree–Fock's levels": 15.5, "BEB on G₀W₀'s levels": 17.3}, {"member": "Y(NHMe)3", "BEB on Hartree–Fock's levels": 20.6, "BEB on G₀W₀'s levels": 23.4}], "agreement": {"BEB on G₀W₀'s levels against BEB on Hartree–Fock's levels": {"on_each_member's_sign": {"agree": 3, "disagree": 0}, "on_each_pair's_order": {"agree": 3, "disagree": 0}, "mean_difference": 2.03, "mean_absolute_difference_as_percent_of_the_mean_size": 12.4, "mean_absolute_difference_in_changes_between_members_as_percent_of_their_mean_size": 17.3}}}, {"quantity": "the mean static electronic polarisability, in Å³", "methods_and_checks": ["ωB97M-V without its VV10 term, in PySCF, with all electrons in x2c-TZVPPall and diffuse functions. The polarisability is the electronic part alone, from the dipole in small static fields. The check that follows covers only the members that are marked as within it. On 16 measured polarisabilities (of hydrides, halides, three metallocenes and OsO4), ωB97M-V is off by a mean of 0.31 Å³ (3.6%), which passes the limit of 6% that was set beforehand, as do its trends."], "members": [{"member": "YCl3", "ωB97M-V": 11.7}, {"member": "YCl2(NHMe)", "ωB97M-V": 13.2}, {"member": "Y(NHMe)3", "ωB97M-V": 16.2}]}]}